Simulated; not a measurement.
{"formula": "Cs2Sr2SbP", "space_group": "P4mm", "property": "electric field gradients and quadrupole couplings", "method": {"name": "r²SCAN+rVV10", "program": "dft", "known_error": "In our tests on 74 crystals, 83 quadrupole couplings of various elements lay typically 10% from the measured ones, and within 25% four times in five, though small ones can be far off."}, "notes": ["The gradients are for atoms at rest. Vzz is the tensor's principal value of largest size. A coupling is the size of eQVzz/h, for the isotope's tabulated quadrupole moment Q (Stone, IAEA, INDC(NDS)-0833, 2021). A site's number counts its element's sites in the structure's order.", "Spin–orbit coupling is left out, which can move the gradients at and beside Sb. In our tests it moved some heavy elements' by next to nothing, and Bi's in Bi₂Se₃ by over half.", "The remaining notes are on the crystal's structure and ground state.", "The gap in r²SCAN+rVV10 is typically 20 to 30% too narrow, by our tests."], "values": {"sites": {"Cs1": {"Vzz_1e21_V_per_m2": -2.45, "asymmetry": 0.0, "isotope": "133Cs", "quadrupole_coupling_size_MHz": 0.203, "highest_NQR_line_MHz": 0.043}, "Cs2": {"Vzz_1e21_V_per_m2": -2.0, "asymmetry": 0.0, "isotope": "133Cs", "quadrupole_coupling_size_MHz": 0.166, "highest_NQR_line_MHz": 0.036}, "Sr": {"Vzz_1e21_V_per_m2": -4.85, "asymmetry": 0.65, "isotope": "87Sr", "quadrupole_coupling_size_MHz": 35.8, "highest_NQR_line_MHz": 5.75}, "Sb": {"Vzz_1e21_V_per_m2": 5.79, "asymmetry": 0.0, "Vzz_axis": "along c (towards a neighbouring Cs)", "isotope": "121Sb", "quadrupole_coupling_size_MHz": 76.0, "highest_NQR_line_MHz": 22.8}, "P": {"Vzz_1e21_V_per_m2": 0.87, "asymmetry": 0.0}}}, "structure": {"cell": {"a": 5.487, "c": 8.48}, "sites": [["Cs", "1a", 0, 0, 0], ["Cs", "1b", 0.5, 0.5, 0.2481], ["Sr", "2c", 0.5, 0, 0.6466], ["Sb", "1a", 0, 0, 0.4327], ["P", "1b", 0.5, 0.5, 0.8105]], "relaxed_in": "r²SCAN+rVV10", "starting_structure": "a calculated one from the Open Quantum Materials Database"}, "ground_state": {"method": "r²SCAN+rVV10", "program": "dft", "energy_above_hull_meV_per_atom": 20, "magnetic_order": "none"}, "notes_on_the_results": {"notes": ["By Löwdin's projections, Sb's p orbital along the axis of Vzz holds 1.29 electrons, and the two across it 1.37 each on average. These counts move charge from anions to cations, so they compare only between sites with like neighbours, and to about 0.03 electron. In our tests an imbalance of under 0.2 electron followed the gradient poorly."]}, "run_times": {"this_property": ["r²SCAN+rVV10 single point with electric field gradients (6 atoms, 150 k-points): 20 s on 4 vCPUs (Intel Xeon).", "r²SCAN+rVV10 single point (6 atoms, 150 k-points): 31 s on 4 vCPUs (Intel Xeon).", "Together these used 3.4 vCPU-minutes."]}}